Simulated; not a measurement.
{"formula": "Ag6TaNbS8", "space_group": "P-4m2", "property": "piezoelectric response", "method": {"name": "r²SCAN+rVV10, from the Berry phases and stresses of strained cells, the Born charges and the vibrations at Γ, at 0 K, with the response to a field in r²SCAN", "program": "dft", "known_error": "In our tests of r²SCAN on three crystals like wurtzite, d₃₃ was 2 to 20% from the measured one, and a soft crystal's coefficients, or those whose electrons' and atoms' parts largely cancel, can be much further off."}, "notes": ["The coefficients are the independent ones of one domain, in Voigt's notation, with x along a and y in the plane of a and b. e is for a held strain, and d for a free crystal. Both change sign in the inverted crystal.", "The values leave out spin–orbit coupling.", "The remaining notes are on the crystal's structure and ground state.", "r²SCAN+rVV10 puts Cu's and Ag's filled d levels too high, so such a compound's gap is typically 0.6 to 1.1 eV too narrow, and can close."], "caution": "Some of these results are doubtful; see the notes after them.", "values": {"largest_longitudinal_e_C_per_m2": 0.03, "largest_longitudinal_d_pC_per_N": 2.8, "largest_shear_d_pC_per_N": 4.9, "size_of_hydrostatic_d_pC_per_N": 0.0, "largest_longitudinal_g_mV_m_per_N": 62.3, "largest_thickness_coupling_k2_percent": 0.1, "largest_shear_thickness_coupling_k2_percent": 0.3, "largest_clamped_film_e31f_C_per_m2": 0.05, "largest_harvesting_figure_GPa": 0.06, "e_C_per_m2": {"e15": -0.03, "e31": -0.03}, "d_pC_per_N": {"d15": -4.9, "d31": -2.4}, "elastic_constants_GPa": {"C11": 40.3, "C12": 28.1, "C13": 10.7, "C33": 58.1, "C44": 6.1, "C66": 23.6}}, "structure": {"cell": {"a": 8.489, "c": 6}, "sites": [["Ag", "1a", 0, 0, 0], ["Ag", "1b", 0.5, 0.5, 0], ["Ag", "4i", 0.2488, 0.2488, 0.5], ["Ta", "1c", 0.5, 0.5, 0.5], ["Nb", "1d", 0, 0, 0.5], ["S", "4j", 0.2253, 0, 0.2743], ["S", "4k", 0.2756, 0.5, 0.2762]], "relaxed_in": "r²SCAN+rVV10", "starting_structure": "a guess, made by putting other elements into another crystal's structure, and relaxing or resizing it with learned potentials"}, "ground_state": {"method": "r²SCAN+rVV10", "program": "dft", "energy_above_hull_meV_per_atom": 37, "magnetic_order": "none"}, "notes_on_the_results": {"notes": ["The longitudinal e is largest in size along (x, y, z) = (0.82, 0.00, 0.58), at −0.03 C/m². Of that, +0.07 comes from the electrons with the atoms held, and −0.10 from the atoms' shifts, to which the vibration at 376 cm⁻¹ (80% S and 17% Ta, by kinetic energy) gives −0.11.", "A plate's most nearly longitudinal thickness vibration has a coupling k² of up to 0.1%, with the plate's normal along (x, y, z) = (0.82, 0.00, 0.58). Along it, the static permittivity with the cell held is 5.0, and the stiffness against stretching is 35 GPa. A shear thickness vibration's k² is up to 0.3%, with the normal along a. Its motion is along (x, y, z) = (0.00, 0.00, 1.00), with an e of 0.03 C/m² in size and a stiffness at zero field of 6.1 GPa. The static permittivity along that normal is 5.0.", "In a film that its substrate holds in the plane, the transverse coefficient e₃₁,f, which is the charge on its faces for a stretch in the plane, is up to 0.05 C/m² in size, with the film's normal along (x, y, z) = (0.32, 0.87, 0.38). With that normal, e₃₁,f is −0.05 C/m² for a stretch along (x, y, z) = (0.49, −0.50, 0.71), against −0.02 for one across that. Of the −0.05, +0.10 comes from the electrons with the atoms held, and −0.15 from the atoms' shifts, to which the vibration at 376 cm⁻¹ (80% S and 17% Ta, by kinetic energy) gives −0.21. The harvesting figure e₃₁,f²/ε is up to 0.06 GPa, with the normal along (x, y, z) = (0.32, 0.87, 0.38), where the film's relative permittivity is 5.1.", "In size, the largest longitudinal d is 2.8 pC/N, along (x, y, z) = (0.82, 0.00, 0.58). The largest voltage coefficient g of a plate with electrodes on its faces, which is d over the free crystal's permittivity, both along its normal, is 62.3 mV m/N, along (x, y, z) = (0.82, 0.00, 0.58). The largest shear coefficient of any cut is 4.9 pC/N in size, with the field along a, and the shear in a plane that contains the field. The crystal isn't polar, so an equal pressure on all sides gives no polarisation.", "No total e here reaches 0.1 C/m², and two programs' values can differ by 0.02 C/m², so e and the figures that follow from it are rough.", "The lowest vibration at Γ, at 11 cm⁻¹, is too near zero to tell whether the crystal would distort."]}, "run_times": {"this_property": ["r²SCAN+rVV10 finite-difference Γ-point phonons with their ground state (16 atoms, 54 k-points): 1.8 min on 16 vCPUs (AMD EPYC).", "r²SCAN DFPT permittivity and Born charges with their ground state (16 atoms, 54 k-points, further k-points of its own for the field's response): 19 s on 16 vCPUs (AMD EPYC).", "r²SCAN+rVV10 single point with Berry-phase polarisation (16 atoms, 96 k-points): 30 s on 4 vCPUs (AMD EPYC).", "r²SCAN+rVV10 single point with Berry-phase polarisation, 4 runs (16 atoms, 96 k-points): 13 to 20 s each on 16 vCPUs (AMD EPYC), summing to 62 s.", "Together these used 52 vCPU-minutes."]}}